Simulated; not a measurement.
{"formula": "WMnIr6", "space_group": "P4/mmm", "property": "magnetocrystalline anisotropy and orbital moments", "method": {"name": "r²SCAN with spin–orbit coupling, in the projected form, by second variation, summed by tetrahedra", "program": "dft", "known_error": "On 20 ferromagnetic metals in our tests, given their measured structures and orders, it had the measured easy direction for 16 and the anisotropy constant within a factor of two for 10, but another order can reverse its sign. r²SCAN has no unique form for spins that can tilt. On 60 random magnets with small cells, in the DFT code but with smearing, older PAW data and coarser k-meshes, the spin–orbit part in its multicollinear form, which we trust less, differed from the projected form's by a median of 21%, and had the other sign for 6. In the projected form, second variation came within 10% of self-consistent runs for 56 of the 58 of those that had both."}, "notes": ["The anisotropy is for 0 K, and includes the dipolar energy. We haven't tested the orbital moments against measurements.", "An element's sites are numbered as they come in the structure.", "The remaining notes are on the crystal's structure and ground state.", "r²SCAN can give a metal moments that are too large, or that the real one lacks, and can choose the wrong order."], "caution": "Some of these results are doubtful; see the notes after them.", "structure": {"cell": {"a": 5.443, "c": 3.85}, "sites": [["W", "1a", 0, 0, 0], ["Mn", "1c", 0.5, 0.5, 0], ["Ir", "2f", 0, 0.5, 0], ["Ir", "4k", 0.2478, 0.2478, 0.5]], "relaxed_in": "r²SCAN", "starting_structure": "a calculated one from the Alexandria database"}, "values": {"anisotropy_constant_MJ_per_m3": -0.41, "anisotropy_energy_meV_per_magnetic_atom": -0.29, "easy_plane_at_right_angles_to": "c", "direction_is_clear_of_the_k_point_error": false, "spin_magnetisation_T": 0.36, "orbital_moments_μB": {"spins along c": {"W": 0.003, "Mn": 0.103, "Ir1": 0.053, "Ir2": 0.028}, "spins along [110]": {"W": -0.011, "Mn": 0.071, "Ir1": 0.038, "Ir2": 0.03}}}, "ground_state": {"method": "r²SCAN", "program": "dft", "energy_above_hull_meV_per_atom": 0, "magnetic_order": "ferromagnetic"}, "notes_on_the_results": {"notes": ["Spin–orbit coupling is added to the collinear state by second variation. In r²SCAN the spin moments within atomic spheres are W 0.11, Mn 3.70, Ir1 −0.08 μB.", "The spins come out lying in the plane at right angles to c. Along c they cost 0.292 meV per magnetic atom more, so K = −0.41 MJ/m³, to within about 0.22 from the k-points and how they are summed. Within the plane, [110] is easier than a by 0.216 meV per magnetic atom. K is too near its error, so which direction is easier isn't settled.", "In meV per magnetic atom, the energy along [110] less that along c is made of −0.010 from spin–orbit coupling in second variation with smearing, −0.306 from removing the smearing and +0.024 from the dipolar fields between the atoms (without a sample's shape). Half the change in each element's spin–orbit energy is W +0.134, Mn −0.305, Ir −0.378. That splits what two elements cause together equally between them, and would add up to the first part if second order were exact. Here the shares add up to −0.550, which is far from it, so they are at best a rough guide to which element causes the anisotropy.", "Orbital moments are means over a site's atoms, projected on orthogonalised (Löwdin) atomic orbitals, in second variation, and positive where parallel to the atom's spin.", "The anisotropy field 2|K|/M would be 2.90 T, but no field, magnetic hardness or energy product is given as a value, since K's sign isn't settled.", "The elements' parts add up to far more than the first part, as second order isn't enough, so second variation may be far off a self-consistent result.", "The dipolar part is summed over the spin density of the run without spin–orbit coupling. It leaves out each atom's field on itself, taking an atom to be all the points that lie nearest to it.", "In its projected form, r²SCAN sees the spin density only along the direction that is being tested, so a tilt of the spins away from that direction has no exchange field.", "By the DFT code's own check, second variation's spin–orbit part may be off even in sign, through terms of higher order in the coupling or too coarse a k-mesh.", "The finest k-mesh has 11,664 points. The directions' energies are summed on it by tetrahedra, which have no smearing but converge more slowly with the k-mesh. The density, the spin and orbital moments and the elements' shares have a Gaussian smearing of 0.1 eV. The PAW data and the cutoff, of 627 eV, are the defaults of the DFT code."]}, "run_times": {"this_property": ["r²SCAN single point (8 atoms, 432 k-points, spin-polarised): 17 s on 4 vCPUs (Intel Xeon).", "NumPy and SciPy, dipolar sum over the spin density: 3 s on 4 vCPUs (Intel Xeon).", "r²SCAN single point with force-theorem magnetic anisotropy, continued from the converged state, 2 runs (8 atoms, 432 k-points, spin-polarised): 3.4 min (3,456-point k-mesh for the non-self-consistent bands) and 7.1 min (11,664-point k-mesh for the non-self-consistent bands) on 4 vCPUs (Intel Xeon).", "Together these used 43 vCPU-minutes."]}}